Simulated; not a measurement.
{"formula": "SrO", "space_group": "Fm-3m", "property": "the optical frequencies, with the atoms that move in each", "method": {"name": "lattice dynamics at Γ, starting from the crystal as relaxed in rVV10", "program": "VASP 6.6.1", "run_in": "rVV10", "as_run": ["VASP calculated the vibrations at Γ from displacements in rVV10, for the relaxed crystal."], "in_general": "The harmonic frequencies at the zone centre of the primitive cell are calculated in the ground state's own method and magnetic order, for a metal or an insulator. They leave out the longitudinal shift, anharmonicity and the rest of the zone, so they can't show that a crystal is stable. Against 15 or more crystals' measurements, r²SCAN's and HSE06's highest frequency was typically 2 or 3% off, more if soft. Our DFT code gives the force constants, or VASP the forces on displaced atoms, from which our own scripts take them. The scripts impose the crystal's symmetry and the acoustic sum rule, and find the modes."}, "notes": ["VASP calculated the vibrations at Γ from displacements in rVV10, for the relaxed crystal."], "values": {"lowest_optical_vibration_at_Γ_in_cm⁻¹": 211, "highest_vibration_at_Γ_without_the_longitudinal_shift_in_cm⁻¹": 211}, "structure": {"cell": {"a": 5.197}, "sites": [["Sr", "4a", 0, 0, 0], ["O", "4b", 0.5, 0.5, 0.5]], "relaxed_in": "rVV10", "starting_structure": "a measured one from the Crystallography Open Database"}, "notes_on_the_results": {"notes": ["Optical vibrations at Γ in cm⁻¹: 211 (×3). Its kinetic energy is 85% O and 15% Sr. In a polar crystal these are the transverse frequencies.", "Each element's frequency in cm⁻¹, if one of its atoms moved in every primitive cell, all in step, with the other atoms held, as a root mean square over sites and directions: Sr 83 and O 194. That leaves out the forces between an atom and its own copies, the nearest 3.7 Å away, so an atom that moved alone could be far faster. The root mean square of all the frequencies at Γ, with the three acoustic ones as zero, is 149 cm⁻¹."]}, "run_times": {"this_calculation": ["VASP, rVV10 forces in one displaced cell for Γ phonons, 2 runs (2 atoms, 6×6×6 k-mesh): 25 to 30 s each on 16 vCPUs (AMD EPYC)."]}}